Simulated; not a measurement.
{"material": "ZrCu₅ on 3C-SiC(001)", "family": "contacts to silicon carbide", "design": {"semiconductor": "3C-SiC", "face": "(001)", "contact": "ZrCu5"}, "name": "ZrCu₅ on 3C-SiC(001)", "semiconductor": "3C-SiC", "semiconductor_face": "(001)", "contact": "ZrCu5", "contact_structure": "relaxed from COD 1524372", "contact_space_group": "F-43m", "spin": "none, so any magnetic order is left out", "terminating_element": null, "segregated_element": null, "method": "Periodic cells of alternating semiconductor and contact, each with two interfaces and its own orientation of the contact, which takes the strain. The learned potential PET-MAD chose each cell's endings and arrangement. Our DFT code then relaxed all but the semiconductor's middle in r²SCAN (PAW, 480 eV). A barrier joins r²SCAN's Fermi level to the bulk's HSE06 band edges through the electrostatic potential in that middle, with spin–orbit coupling in the valence edge. It and the interface energy are means of the cell's two interfaces. The interface energy is against the bulk semiconductor and the strained contact, whose strain energy is the learned potential's, at the chemical potentials given, which are in the middle of any range that is left free, and against the pure element for any added atoms. That with no reservoir has each cell at the potentials that favour it least, of those that the two crystals allow. A relaxation has settled once its forces are under 0.12 eV/Å and the next step promises under 0.03 eV, or once they are under 0.35 eV/Å and two steps have gained under 0.03 eV.", "check_against_measurements": {"summary": "This method failed its comparison with measurements on such contacts. Against 8 published barriers of cleanly laid or reacted contacts on bare 6H-SiC, it was 0.39 eV off (root mean square), and 0.18 eV too high on average. Seven more, on oxygen-covered 3C-SiC, were 0.71 eV too low. Over all 15, the difference between two contacts was 0.51 eV off, which is worse than the 0.41 eV of predicting none, and had the right sign in only 12 of 23 pairs that differ by 0.2 eV or more. Most compounds, and interface energies, are unchecked. The calculated gaps are 0.11 to 0.14 eV under the measured ones in Hara's thesis (Kyoto University). So these values are this method's, and aren't known to be a real contact's.", "properties": {}}, "notes": ["every interface is clean and at 0 K; the search lets the outer 3 to 4 Å of each crystal mix, which for a reactive metal can take up most or all of the contact, as that may be only 11 Å thick", "the search is short and can miss the lowest arrangement, and the barriers have no image lowering or band bending", "the k-mesh is shifted to leave out the zone's centre, so states at a band's very edge aren't sampled; a negative barrier means that the Fermi level lies in the band, and its size is rough", "VASP supplied the band edges' small steps from the k-mesh to the true extrema, and the spin–orbit shift"], "electron_barrier_eV": 0.66, "hole_barrier_eV": 1.56, "hse06_band_gap_eV": 2.22, "interface_energy_J_per_m2": 1.68, "interface_energy_with_no_reservoir_J_per_m2": 1.97, "values_are": "means over the cells", "cells_without_a_result": 0, "barrier_standard_error_eV": 0.19, "barrier_standard_error_is": "from the 0.27 eV by which such a contact's cells usually scatter", "chemical_potentials_against_the_elements_eV": {"Si": -0.36, "C": -0.36, "Zr": -0.41, "Cu": -0.08}, "cells": [{"contact_face": "(100)", "contact_strains_percent": [0.9, 0.9], "area_angstrom2": 47.4, "formula": "C50Cu42Si55Zr8", "electron_barrier_eV": 0.54, "hole_barrier_eV": 1.69, "interface_energy_J_per_m2": 1.63, "k_mesh": [4, 4, 1], "largest_force_eV_per_angstrom": 0.076, "relaxation_settled": true, "thickest_mixed_layer_angstrom": 0.0, "contact_atoms": 50, "contact_atoms_over_3.6_angstrom_from_the_semiconductors": 34, "structure_from_the_learned_potential": {"lattice_angstrom": [[3.079, 6.157, 0.0], [-6.157, 3.079, 0.0], [-1.254, -2.325, 37.77]], "species": ["Cu", "Cu", "Cu", "Cu", "Zr", "Zr", "Cu", "Cu", "Cu", "Cu", "Cu", "Cu", "Si", "Si", "Si", "Si", "Si", "C", "C", "C", "C", "C", "Si", "Si", "Si", "Si", "Si", "C", "C", "C", "C", "C", "Si", "Si", "Si", "Si", "Si", "C", "C", "C", "C", "C", "Si", "Si", "Si", "Si", "Si", "C", "C", "C", "C", "C", "Si", "Si", "Si", "Si", "Si", "C", "C", "C", "C", "C", "Si", "Si", "Si", "Si", "Si", "C", "C", "C", "C", "C", "Si", "Si", "Si", "Si", "Si", "C", "C", "C", "C", "C", "Si", "Si", "Si", "Si", "Si", "C", "C", "C", "C", "C", "Si", "Si", "Si", "Si", "Si", "C", "C", "C", "C", "C", "Si", "Si", "Si", "Si", "Si", "C", "C", "C", "C", "C", "Si", "Si", "Si", "Si", "Si", "Cu", "Cu", "Cu", "Cu", "Cu", "Cu", "Zr", "Zr", "Cu", "Cu", "Cu", "Cu", "Cu", "Cu", "Cu", "Cu", "Cu", "Cu", "Zr", "Zr", "Cu", "Cu", "Cu", "Cu", "Cu", "Cu", "Cu", "Cu", "Cu", "Cu", "Zr", "Zr", "Cu", "Cu", "Cu", "Cu", "Cu", "Cu"], "cartesian_positions_angstrom": [[-0.167, 0.585, -14.159], [-2.446, 7.57, -14.154], [-1.616, 5.245, -14.091], [-0.947, 2.972, -14.057], [-4.395, 5.599, -13.375], [0.279, 7.262, -13.066], [-4.746, 2.929, -12.408], [2.192, 5.18, -12.398], [-0.124, 4.456, -12.263], [-2.528, 3.885, -12.231], [-0.328, 1.722, -11.986], [-2.233, 6.382, -11.917], [-4.65, 4.631, -10.474], [-1.138, 7.74, -10.346], [1.261, 4.605, -10.343], [-1.771, 1.522, -10.286], [-1.308, 4.606, -10.279], [-4.599, 3.12, -9.302], [-4.62, 6.138, -9.296], [-1.532, 6.184, -9.269], [1.523, 6.123, -9.234], [-1.552, 3.084, -9.208], [-3.071, 9.227, -8.206], [-3.082, 6.176, -8.204], [0.006, 3.058, -8.165], [-3.087, 3.114, -8.154], [0.0, 6.156, -8.138], [-3.074, 7.701, -7.099], [0.004, 1.521, -7.089], [-3.083, 4.648, -7.082], [-3.087, 1.556, -7.076], [-0.001, 4.606, -7.074], [-1.538, 1.539, -5.992], [1.544, 4.619, -5.993], [-1.544, 7.7, -5.989], [-4.619, 4.622, -5.989], [-1.542, 4.621, -5.987], [-4.619, 3.081, -4.9], [1.539, 3.081, -4.9], [1.54, 6.157, -4.903], [-1.54, 3.079, -4.902], [-1.54, 6.161, -4.9], [0.0, 6.157, -3.81], [-3.079, 3.079, -3.81], [-3.079, 6.157, -3.81], [0.0, 0.0, -3.81], [0.0, 3.079, -3.81], [-3.079, 1.539, -2.721], [-3.079, 4.618, -2.721], [-3.079, 7.696, -2.721], [0.0, 1.539, -2.721], [0.0, 4.618, -2.721], [1.539, 4.618, -1.633], [-1.539, 1.539, -1.633], [-1.539, 4.618, -1.633], [-1.539, 7.696, -1.633], [-4.618, 4.618, -1.633], [1.539, 6.157, -0.544], [-1.539, 3.079, -0.544], [-1.539, 6.157, -0.544], [-4.618, 3.079, -0.544], [1.539, 3.079, -0.544], [-3.079, 6.157, 0.544], [0.0, 0.0, 0.544], [0.0, 3.079, 0.544], [0.0, 6.157, 0.544], [-3.079, 3.079, 0.544], [-3.079, 7.696, 1.633], [0.0, 1.539, 1.633], [0.0, 4.618, 1.633], [-3.079, 1.539, 1.633], [-3.079, 4.618, 1.633], [-1.539, 4.618, 2.721], [-1.539, 7.696, 2.721], [-4.618, 4.618, 2.721], [1.539, 4.618, 2.721], [-1.539, 1.539, 2.721], [-1.539, 6.157, 3.81], [-4.618, 3.079, 3.81], [1.539, 3.079, 3.81], [1.539, 6.157, 3.81], [-1.539, 3.079, 3.81], [0.002, 3.077, 4.9], [-0.001, 6.156, 4.9], [-3.078, 3.077, 4.898], [-3.078, 6.157, 4.9], [-0.0, -0.002, 4.899], [-3.08, 1.538, 5.99], [-3.079, 4.616, 5.988], [-0.001, 1.536, 5.99], [-3.076, 7.696, 5.993], [0.003, 4.616, 5.991], [-1.538, 4.611, 7.077], [-1.541, 1.535, 7.079], [-4.618, 4.609, 7.078], [1.542, 4.616, 7.083], [-1.537, 7.698, 7.084], [-1.522, 6.152, 8.163], [1.528, 3.066, 8.164], [-1.565, 3.071, 8.172], [1.563, 6.159, 8.179], [-4.617, 3.08, 8.188], [-3.073, 6.152, 9.227], [-0.03, 3.065, 9.243], [0.027, 6.16, 9.254], [-3.092, 3.07, 9.294], [-6.142, 3.082, 9.295], [-0.001, 4.6, 10.296], [-3.042, 7.675, 10.322], [-3.1, 4.62, 10.358], [-3.056, 1.533, 10.388], [-0.036, 1.554, 10.39], [-1.522, 4.845, 11.366], [1.559, 4.377, 11.371], [-1.524, 7.408, 11.429], [-4.655, 5.014, 11.434], [-1.546, 1.496, 11.561], [-3.291, 3.92, 13.003], [1.363, 5.815, 13.074], [-0.795, 3.618, 13.318], [-1.37, 6.024, 13.354], [-2.09, 8.338, 13.483], [0.16, 1.4, 13.492], [-4.17, 6.427, 14.157], [-2.507, 1.754, 14.46], [0.116, 5.202, 15.146], [-2.155, 4.527, 15.178], [-4.481, 3.699, 15.24], [2.502, 5.98, 15.246], [-0.202, 2.573, 16.047], [-1.828, 7.146, 16.023], [1.661, 4.442, 16.88], [-2.91, 2.942, 16.923], [-3.707, 5.269, 16.88], [0.906, 6.763, 16.921], [-1.018, 4.853, 17.738], [-5.619, 3.315, 17.754], [-2.946, 6.785, 18.568], [-1.397, 2.15, 18.581], [0.921, 2.926, 18.579], [-0.623, 7.552, 18.572], [1.291, 5.625, 19.428], [-3.313, 4.083, 19.428], [0.149, 1.386, 20.292], [-1.394, 6.0, 20.271], [-2.173, 8.316, 20.285], [-0.618, 3.708, 20.283], [-2.55, 1.782, 21.124], [-4.089, 6.383, 21.107], [-4.458, 3.677, 21.936], [0.117, 5.259, 21.976], [2.44, 6.013, 21.939], [-2.131, 4.473, 21.975], [-0.26, 2.594, 22.834], [-1.754, 7.122, 22.808]]}, "structure_relaxed_in_r2scan": {"lattice_angstrom": [[3.079, 6.157, 0.0], [-6.157, 3.079, 0.0], [-1.259, -2.391, 37.74]], "species": ["Cu", "Cu", "Cu", "Cu", "Zr", "Zr", "Cu", "Cu", "Cu", "Cu", "Cu", "Cu", "Si", "Si", "Si", "Si", "Si", "C", "C", "C", "C", "C", "Si", "Si", "Si", "Si", "Si", "C", "C", "C", "C", "C", "Si", "Si", "Si", "Si", "Si", "C", "C", "C", "C", "C", "Si", "Si", "Si", "Si", "Si", "C", "C", "C", "C", "C", "Si", "Si", "Si", "Si", "Si", "C", "C", "C", "C", "C", "Si", "Si", "Si", "Si", "Si", "C", "C", "C", "C", "C", "Si", "Si", "Si", "Si", "Si", "C", "C", "C", "C", "C", "Si", "Si", "Si", "Si", "Si", "C", "C", "C", "C", "C", "Si", "Si", "Si", "Si", "Si", "C", "C", "C", "C", "C", "Si", "Si", "Si", "Si", "Si", "C", "C", "C", "C", "C", "Si", "Si", "Si", "Si", "Si", "Cu", "Cu", "Cu", "Cu", "Cu", "Cu", "Zr", "Zr", "Cu", "Cu", "Cu", "Cu", "Cu", "Cu", "Cu", "Cu", "Cu", "Cu", "Zr", "Zr", "Cu", "Cu", "Cu", "Cu", "Cu", "Cu", "Cu", "Cu", "Cu", "Cu", "Zr", "Zr", "Cu", "Cu", "Cu", "Cu", "Cu", "Cu"], "cartesian_positions_angstrom": [[-0.213, 0.639, -14.165], [-2.448, 7.655, -14.192], [-1.579, 5.329, -14.091], [-0.976, 3.041, -14.016], [-4.415, 5.68, -13.41], [0.282, 7.306, -13.107], [-4.747, 3.001, -12.421], [2.176, 5.22, -12.424], [-0.131, 4.512, -12.211], [-2.566, 4.016, -12.22], [-0.33, 1.729, -11.981], [-2.182, 6.532, -12.006], [-4.644, 4.6, -10.466], [-1.149, 7.718, -10.326], [1.322, 4.614, -10.366], [-1.761, 1.519, -10.278], [-1.393, 4.596, -10.282], [-4.598, 3.101, -9.288], [-4.61, 6.135, -9.311], [-1.528, 6.162, -9.245], [1.522, 6.116, -9.232], [-1.548, 3.075, -9.196], [-3.073, 9.215, -8.2], [-3.081, 6.168, -8.193], [0.013, 3.047, -8.166], [-3.084, 3.107, -8.143], [0.004, 6.14, -8.129], [-3.075, 7.693, -7.089], [0.007, 1.515, -7.086], [-3.084, 4.639, -7.072], [-3.084, 1.544, -7.073], [0.004, 4.593, -7.067], [-1.536, 1.536, -5.992], [1.546, 4.614, -5.989], [-1.543, 7.694, -5.988], [-4.62, 4.617, -5.986], [-1.541, 4.614, -5.986], [-4.618, 3.077, -4.898], [1.539, 3.078, -4.897], [1.54, 6.155, -4.901], [-1.54, 3.075, -4.9], [-1.538, 6.155, -4.898], [0.0, 6.157, -3.81], [-3.079, 3.079, -3.81], [-3.079, 6.157, -3.81], [0.0, 0.0, -3.81], [0.0, 3.079, -3.81], [-3.079, 1.539, -2.721], [-3.079, 4.618, -2.721], [-3.079, 7.696, -2.721], [0.0, 1.539, -2.721], [0.0, 4.618, -2.721], [1.539, 4.618, -1.633], [-1.539, 1.539, -1.633], [-1.539, 4.618, -1.633], [-1.539, 7.696, -1.633], [-4.618, 4.618, -1.633], [1.539, 6.157, -0.544], [-1.539, 3.079, -0.544], [-1.539, 6.157, -0.544], [-4.618, 3.079, -0.544], [1.539, 3.079, -0.544], [-3.079, 6.157, 0.544], [0.0, 0.0, 0.544], [0.0, 3.079, 0.544], [0.0, 6.157, 0.544], [-3.079, 3.079, 0.544], [-3.079, 7.696, 1.633], [0.0, 1.539, 1.633], [0.0, 4.618, 1.633], [-3.079, 1.539, 1.633], [-3.079, 4.618, 1.633], [-1.539, 4.618, 2.721], [-1.539, 7.696, 2.721], [-4.618, 4.618, 2.721], [1.539, 4.618, 2.721], [-1.539, 1.539, 2.721], [-1.539, 6.157, 3.81], [-4.618, 3.079, 3.81], [1.539, 3.079, 3.81], [1.539, 6.157, 3.81], [-1.539, 3.079, 3.81], [0.003, 3.077, 4.899], [0.0, 6.157, 4.899], [-3.076, 3.078, 4.898], [-3.078, 6.157, 4.9], [0.001, -0.001, 4.899], [-3.074, 1.538, 5.988], [-3.074, 4.617, 5.988], [0.004, 1.538, 5.988], [-3.074, 7.696, 5.991], [0.006, 4.616, 5.989], [-1.532, 4.614, 7.076], [-1.535, 1.536, 7.077], [-4.612, 4.611, 7.079], [1.546, 4.619, 7.082], [-1.532, 7.701, 7.079], [-1.51, 6.158, 8.157], [1.54, 3.07, 8.163], [-1.557, 3.072, 8.163], [1.568, 6.162, 8.177], [-4.61, 3.079, 8.18], [-3.056, 6.158, 9.22], [-0.024, 3.07, 9.233], [0.037, 6.167, 9.256], [-3.085, 3.073, 9.287], [-6.131, 3.08, 9.29], [0.008, 4.605, 10.285], [-3.032, 7.675, 10.322], [-3.078, 4.627, 10.341], [-3.05, 1.543, 10.403], [-0.016, 1.556, 10.378], [-1.509, 4.765, 11.374], [1.564, 4.398, 11.37], [-1.53, 7.478, 11.456], [-4.635, 5.004, 11.42], [-1.512, 1.502, 11.558], [-3.424, 3.98, 13.097], [1.385, 5.828, 13.074], [-0.907, 3.588, 13.305], [-1.408, 6.028, 13.305], [-2.112, 8.339, 13.515], [0.121, 1.413, 13.521], [-4.198, 6.442, 14.216], [-2.56, 1.745, 14.507], [0.071, 5.198, 15.105], [-2.205, 4.57, 15.177], [-4.528, 3.696, 15.293], [2.474, 5.964, 15.261], [-0.243, 2.563, 16.003], [-1.854, 7.137, 16.012], [1.596, 4.438, 16.872], [-2.913, 2.968, 16.926], [-3.732, 5.276, 16.891], [0.871, 6.763, 16.922], [-1.038, 4.872, 17.743], [-5.665, 3.306, 17.77], [-2.977, 6.806, 18.548], [-1.413, 2.149, 18.581], [0.888, 2.912, 18.564], [-0.651, 7.575, 18.557], [1.259, 5.625, 19.416], [-3.336, 4.081, 19.419], [0.133, 1.398, 20.304], [-1.424, 6.016, 20.242], [-2.19, 8.316, 20.28], [-0.636, 3.727, 20.256], [-2.552, 1.768, 21.099], [-4.118, 6.392, 21.059], [-4.455, 3.66, 21.919], [0.092, 5.285, 21.949], [2.418, 6.014, 21.926], [-2.147, 4.478, 21.928], [-0.278, 2.579, 22.823], [-1.78, 7.133, 22.832]]}}, {"contact_face": "(100)", "contact_strains_percent": [0.9, 0.9], "area_angstrom2": 47.4, "formula": "C55Cu40Si57Zr10", "electron_barrier_eV": 0.78, "hole_barrier_eV": 1.44, "interface_energy_J_per_m2": 1.72, "rough_electron_barriers_at_the_semiconductors_upper_and_lower_faces_from_the_field_in_its_middle_eV": [0.62, 0.95], "k_mesh": [4, 4, 1], "largest_force_eV_per_angstrom": 0.083, "relaxation_settled": true, "thickest_mixed_layer_angstrom": 0.0, "contact_atoms": 50, "contact_atoms_over_3.6_angstrom_from_the_semiconductors": 35, "structure_from_the_learned_potential": {"lattice_angstrom": [[3.079, 6.157, 0.0], [-6.157, 3.079, 0.0], [-2.095, -2.697, 39.641]], "species": ["Cu", "Cu", "Cu", "Cu", "Cu", "Cu", "Cu", "Cu", "Cu", "Cu", "Zr", "Zr", "Si", "Si", "Si", "C", "C", "C", "C", "C", "Si", "Si", "Si", "Si", "Si", "C", "C", "C", "C", "C", "Si", "Si", "Si", "Si", "Si", "C", "C", "C", "C", "C", "Si", "Si", "Si", "Si", "Si", "C", "C", "C", "C", "C", "Si", "Si", "Si", "Si", "Si", "C", "C", "C", "C", "C", "Si", "Si", "Si", "Si", "Si", "C", "C", "C", "C", "C", "Si", "Si", "Si", "Si", "Si", "C", "C", "C", "C", "C", "Si", "Si", "Si", "Si", "Si", "C", "C", "C", "C", "C", "Si", "Si", "Si", "Si", "Si", "C", "C", "C", "C", "C", "Si", "Si", "Si", "Si", "Si", "C", "C", "C", "C", "C", "Si", "Si", "Si", "Si", "Si", "C", "C", "C", "C", "C", "Si", "Si", "Si", "Si", "Zr", "Zr", "Cu", "Cu", "Cu", "Cu", "Cu", "Cu", "Cu", "Cu", "Cu", "Cu", "Zr", "Zr", "Cu", "Cu", "Cu", "Cu", "Cu", "Cu", "Cu", "Cu", "Cu", "Cu", "Zr", "Zr", "Cu", "Cu", "Cu", "Cu", "Cu", "Cu", "Cu", "Cu", "Cu", "Cu", "Zr", "Zr"], "cartesian_positions_angstrom": [[-2.102, 2.649, -16.16], [2.096, 6.606, -16.157], [-3.435, 7.361, -15.971], [-2.731, 4.973, -15.968], [-0.004, 4.63, -15.431], [-4.623, 3.085, -15.402], [0.547, 6.947, -14.504], [-0.555, 2.314, -14.504], [-1.803, 6.515, -14.269], [-4.361, 5.834, -14.26], [2.881, 6.124, -13.072], [-2.901, 3.126, -13.069], [-0.19, 6.209, -12.508], [0.174, 3.038, -12.506], [-3.07, 6.164, -12.396], [-0.0, 4.624, -11.477], [0.015, 1.516, -11.438], [-3.096, 1.573, -11.437], [-3.099, 7.728, -11.402], [-3.06, 4.602, -11.401], [-1.54, 1.545, -10.383], [-1.544, 7.736, -10.369], [-4.614, 4.591, -10.369], [1.541, 4.638, -10.346], [-1.542, 4.61, -10.346], [-1.531, 6.169, -9.27], [1.53, 3.078, -9.27], [1.533, 6.172, -9.259], [-1.534, 3.075, -9.26], [-4.618, 3.085, -9.244], [-3.079, 6.161, -8.184], [0.002, 3.077, -8.172], [-0.003, 6.166, -8.171], [-0.003, 0.006, -8.168], [-3.076, 3.081, -8.168], [-3.078, 4.624, -7.082], [-3.081, 7.698, -7.082], [-0.0, 4.621, -7.082], [-0.002, 1.542, -7.075], [-3.078, 1.544, -7.075], [-1.539, 4.621, -5.992], [1.539, 4.618, -5.992], [-4.616, 4.62, -5.992], [-1.541, 7.698, -5.992], [-1.54, 1.541, -5.988], [-4.618, 3.08, -4.899], [1.539, 3.079, -4.899], [1.539, 6.158, -4.899], [-1.54, 3.081, -4.899], [-1.54, 6.159, -4.899], [0.0, 6.157, -3.81], [-3.079, 3.079, -3.81], [-3.079, 6.157, -3.81], [0.0, 0.0, -3.81], [0.0, 3.079, -3.81], [-3.079, 1.539, -2.721], [-3.079, 4.618, -2.721], [-3.079, 7.696, -2.721], [0.0, 1.539, -2.721], [0.0, 4.618, -2.721], [1.539, 4.618, -1.633], [-1.539, 1.539, -1.633], [-1.539, 4.618, -1.633], [-1.539, 7.696, -1.633], [-4.618, 4.618, -1.633], [1.539, 6.157, -0.544], [-1.539, 3.079, -0.544], [-1.539, 6.157, -0.544], [-4.618, 3.079, -0.544], [1.539, 3.079, -0.544], [-3.079, 6.157, 0.544], [0.0, 0.0, 0.544], [0.0, 3.079, 0.544], [0.0, 6.157, 0.544], [-3.079, 3.079, 0.544], [-3.079, 7.696, 1.633], [0.0, 1.539, 1.633], [0.0, 4.618, 1.633], [-3.079, 1.539, 1.633], [-3.079, 4.618, 1.633], [-1.539, 4.618, 2.721], [-1.539, 7.696, 2.721], [-4.618, 4.618, 2.721], [1.539, 4.618, 2.721], [-1.539, 1.539, 2.721], [-1.539, 6.157, 3.81], [-4.618, 3.079, 3.81], [1.539, 3.079, 3.81], [1.539, 6.157, 3.81], [-1.539, 3.079, 3.81], [-0.0, 3.078, 4.9], [0.001, 6.155, 4.9], [-3.078, 3.075, 4.901], [-3.078, 6.154, 4.899], [0.001, -0.003, 4.899], [-0.001, 1.536, 5.986], [-3.082, 7.691, 5.988], [-3.078, 4.614, 5.989], [0.0, 4.618, 5.991], [0.002, 7.693, 5.994], [-4.62, 4.623, 7.074], [-1.544, 7.687, 7.077], [-1.539, 4.609, 7.081], [1.54, 4.62, 7.085], [-1.533, 1.528, 7.085], [-4.62, 3.083, 8.144], [-1.514, 3.066, 8.173], [-1.555, 6.14, 8.174], [1.536, 3.087, 8.177], [1.536, 6.151, 8.192], [-3.082, 3.04, 9.221], [-6.123, 3.073, 9.269], [-0.038, 6.149, 9.276], [0.021, 3.084, 9.278], [-3.088, 6.172, 9.283], [-3.077, 4.574, 10.261], [-0.071, 7.691, 10.283], [-3.067, 7.721, 10.332], [0.052, 1.575, 10.396], [-0.022, 4.586, 10.453], [-1.626, 1.337, 11.254], [1.599, 5.049, 11.367], [-4.48, 4.2, 11.464], [-1.675, 4.726, 11.499], [-1.576, 7.595, 12.011], [0.155, 2.957, 12.614], [-2.474, 3.101, 13.216], [-3.263, 5.396, 13.263], [1.408, 6.84, 13.397], [2.079, 4.626, 13.52], [-5.226, 3.486, 14.232], [-0.552, 5.123, 14.362], [-0.224, 7.745, 14.96], [-2.455, 6.924, 15.035], [-0.967, 2.333, 15.084], [1.375, 3.043, 15.138], [1.748, 5.81, 15.97], [-2.871, 4.243, 15.883], [-0.178, 3.854, 16.76], [-1.706, 8.471, 16.738], [0.576, 1.546, 16.777], [-0.932, 6.198, 16.742], [-3.637, 6.539, 17.603], [-2.109, 1.963, 17.606], [-1.721, 4.628, 18.448], [2.9, 6.166, 18.48], [-4.006, 3.847, 18.452], [0.585, 5.415, 18.475], [-1.328, 7.33, 19.301], [0.205, 2.709, 19.299], [-3.239, 5.39, 20.108], [1.362, 6.939, 20.155], [-2.478, 3.091, 20.15], [2.114, 4.63, 20.116], [-0.566, 5.016, 20.984], [-5.182, 3.478, 20.943], [1.38, 3.028, 21.808], [-0.2, 7.706, 21.892], [-0.922, 2.32, 21.892], [-2.5, 6.991, 21.807], [1.801, 5.792, 22.674], [-2.922, 4.231, 22.672]]}, "structure_relaxed_in_r2scan": {"lattice_angstrom": [[3.079, 6.157, 0.0], [-6.157, 3.079, 0.0], [-2.097, -2.698, 39.546]], "species": ["Cu", "Cu", "Cu", "Cu", "Cu", "Cu", "Cu", "Cu", "Cu", "Cu", "Zr", "Zr", "Si", "Si", "Si", "C", "C", "C", "C", "C", "Si", "Si", "Si", "Si", "Si", "C", "C", "C", "C", "C", "Si", "Si", "Si", "Si", "Si", "C", "C", "C", "C", "C", "Si", "Si", "Si", "Si", "Si", "C", "C", "C", "C", "C", "Si", "Si", "Si", "Si", "Si", "C", "C", "C", "C", "C", "Si", "Si", "Si", "Si", "Si", "C", "C", "C", "C", "C", "Si", "Si", "Si", "Si", "Si", "C", "C", "C", "C", "C", "Si", "Si", "Si", "Si", "Si", "C", "C", "C", "C", "C", "Si", "Si", "Si", "Si", "Si", "C", "C", "C", "C", "C", "Si", "Si", "Si", "Si", "Si", "C", "C", "C", "C", "C", "Si", "Si", "Si", "Si", "Si", "C", "C", "C", "C", "C", "Si", "Si", "Si", "Si", "Zr", "Zr", "Cu", "Cu", "Cu", "Cu", "Cu", "Cu", "Cu", "Cu", "Cu", "Cu", "Zr", "Zr", "Cu", "Cu", "Cu", "Cu", "Cu", "Cu", "Cu", "Cu", "Cu", "Cu", "Zr", "Zr", "Cu", "Cu", "Cu", "Cu", "Cu", "Cu", "Cu", "Cu", "Cu", "Cu", "Zr", "Zr"], "cartesian_positions_angstrom": [[-2.117, 2.628, -16.119], [2.12, 6.625, -16.118], [-3.443, 7.367, -15.909], [-2.723, 4.961, -15.905], [-0.001, 4.625, -15.414], [-4.622, 3.086, -15.359], [0.584, 6.901, -14.465], [-0.584, 2.348, -14.463], [-1.794, 6.544, -14.262], [-4.367, 5.795, -14.261], [2.898, 6.123, -13.078], [-2.907, 3.115, -13.08], [-0.236, 6.197, -12.501], [0.237, 3.048, -12.499], [-3.077, 6.16, -12.399], [-0.0, 4.621, -11.479], [0.026, 1.522, -11.448], [-3.108, 1.563, -11.446], [-3.093, 7.725, -11.41], [-3.064, 4.594, -11.411], [-1.54, 1.542, -10.387], [-1.547, 7.735, -10.353], [-4.612, 4.585, -10.355], [1.542, 4.642, -10.342], [-1.543, 4.599, -10.342], [-1.534, 6.162, -9.27], [1.533, 3.078, -9.271], [1.533, 6.174, -9.261], [-1.535, 3.067, -9.262], [-4.619, 3.082, -9.236], [-3.079, 6.159, -8.18], [0.002, 3.075, -8.172], [-0.004, 6.164, -8.172], [-0.005, 0.006, -8.165], [-3.075, 3.077, -8.165], [-3.077, 4.621, -7.082], [-3.081, 7.697, -7.082], [-0.0, 4.619, -7.084], [-0.002, 1.542, -7.075], [-3.078, 1.541, -7.075], [-1.539, 4.62, -5.992], [1.538, 4.618, -5.992], [-4.617, 4.619, -5.99], [-1.541, 7.698, -5.99], [-1.54, 1.54, -5.987], [-4.618, 3.079, -4.899], [1.539, 3.079, -4.899], [1.539, 6.157, -4.898], [-1.54, 3.081, -4.898], [-1.54, 6.158, -4.899], [0.0, 6.157, -3.81], [-3.079, 3.079, -3.81], [-3.079, 6.157, -3.81], [0.0, 0.0, -3.81], [0.0, 3.079, -3.81], [-3.079, 1.539, -2.721], [-3.079, 4.618, -2.721], [-3.079, 7.696, -2.721], [0.0, 1.539, -2.721], [0.0, 4.618, -2.721], [1.539, 4.618, -1.633], [-1.539, 1.539, -1.633], [-1.539, 4.618, -1.633], [-1.539, 7.696, -1.633], [-4.618, 4.618, -1.633], [1.539, 6.157, -0.544], [-1.539, 3.079, -0.544], [-1.539, 6.157, -0.544], [-4.618, 3.079, -0.544], [1.539, 3.079, -0.544], [-3.079, 6.157, 0.544], [0.0, 0.0, 0.544], [0.0, 3.079, 0.544], [0.0, 6.157, 0.544], [-3.079, 3.079, 0.544], [-3.079, 7.696, 1.633], [0.0, 1.539, 1.633], [0.0, 4.618, 1.633], [-3.079, 1.539, 1.633], [-3.079, 4.618, 1.633], [-1.539, 4.618, 2.721], [-1.539, 7.696, 2.721], [-4.618, 4.618, 2.721], [1.539, 4.618, 2.721], [-1.539, 1.539, 2.721], [-1.539, 6.157, 3.81], [-4.618, 3.079, 3.81], [1.539, 3.079, 3.81], [1.539, 6.157, 3.81], [-1.539, 3.079, 3.81], [-0.001, 3.083, 4.901], [0.0, 6.161, 4.9], [-3.08, 3.08, 4.901], [-3.078, 6.159, 4.899], [0.001, 0.002, 4.899], [-0.002, 1.541, 5.991], [-3.082, 7.697, 5.993], [-3.078, 4.622, 5.993], [0.0, 4.626, 5.997], [0.001, 7.699, 6.0], [-4.62, 4.633, 7.076], [-1.546, 7.697, 7.082], [-1.54, 4.619, 7.086], [1.539, 4.631, 7.089], [-1.534, 1.538, 7.088], [-4.62, 3.097, 8.149], [-1.514, 3.076, 8.179], [-1.56, 6.15, 8.184], [1.535, 3.097, 8.18], [1.536, 6.164, 8.203], [-3.079, 3.062, 9.222], [-6.119, 3.083, 9.275], [-0.042, 6.167, 9.281], [0.024, 3.094, 9.286], [-3.102, 6.182, 9.295], [-3.081, 4.585, 10.279], [-0.068, 7.712, 10.296], [-3.079, 7.738, 10.346], [0.055, 1.585, 10.426], [-0.018, 4.596, 10.475], [-1.634, 1.391, 11.259], [1.606, 5.05, 11.382], [-4.466, 4.153, 11.495], [-1.675, 4.761, 11.506], [-1.59, 7.576, 12.056], [0.182, 2.96, 12.592], [-2.434, 3.076, 13.161], [-3.255, 5.359, 13.275], [1.41, 6.772, 13.339], [2.111, 4.584, 13.507], [-5.216, 3.492, 14.185], [-0.575, 5.107, 14.341], [-0.243, 7.73, 14.888], [-2.467, 6.894, 15.048], [-0.974, 2.292, 15.035], [1.378, 3.009, 15.12], [1.743, 5.785, 15.952], [-2.864, 4.224, 15.924], [-0.191, 3.841, 16.712], [-1.692, 8.461, 16.709], [0.558, 1.531, 16.751], [-0.918, 6.193, 16.717], [-3.63, 6.538, 17.58], [-2.107, 1.938, 17.574], [-1.717, 4.62, 18.421], [2.906, 6.151, 18.461], [-4.014, 3.845, 18.431], [0.591, 5.4, 18.445], [-1.331, 7.316, 19.271], [0.205, 2.706, 19.267], [-3.236, 5.392, 20.078], [1.358, 6.938, 20.124], [-2.473, 3.075, 20.113], [2.105, 4.61, 20.09], [-0.564, 5.011, 20.94], [-5.174, 3.469, 20.915], [1.378, 3.01, 21.775], [-0.204, 7.696, 21.856], [-0.922, 2.324, 21.856], [-2.498, 6.988, 21.774], [1.799, 5.791, 22.602], [-2.918, 4.224, 22.611]]}}], "notes_on_the_results": {"notes": ["the search could add or remove atoms at the chemical potentials given, as if from a reservoir, and the interface energy includes what that gained; had the two crystals been their only source, with pure elements left over, the same cells would give 1.97 J/m², or less if those elements reacted in turn"]}, "run_times": ["structure search with the learned potential PET-MAD, 2 runs (155 to 162 atoms): 762 to 794 s each on 16 vCPUs (AMD EPYC).", "r²SCAN relaxation in our DFT code, 2 runs (155 to 162 atoms): 120 to 237 s each on 16 vCPUs (Intel Xeon).", "r²SCAN single point in our DFT code (155 atoms): 1,257 s on 16 vCPUs (Intel Xeon).", "r²SCAN single point in our DFT code (162 atoms): 173 s on 16 vCPUs (Intel Xeon)."]}